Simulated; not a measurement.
{"film": "amorphous InGaZnO₄", "defect": "one added H", "series": "Added H atoms in amorphous InGaZnO₄, from site to site", "method": "Plane-wave PAW DFT in our DFT code, at the one k-point (¼, ¼, ¼) and at the film's own fixed lattice. r²SCAN found the structures, with the middle of a smooth cutoff at 330 eV in the searches and then at 540 eV. HSE06, DD-PBE0 and HISS are single points at those structures, at 510 eV. DD-PBE0 has 1/ε∞ = 0.276 of exact exchange, by the film's calculated ε∞, and HISS is a double range-separated hybrid. An even number of electrons was relaxed without spin, and then tested for a lower magnetic state in r²SCAN, but in the hybrids only at saddles with a narrow gap. \"HSE06, relaxed\" is no single point, but has each structure converged again in HSE06. At each charge DFT relaxed starting structures about the site, and for a full shell that stayed there a learned potential proposed more. The lowest form at the site was taken, which needn't be the lowest in the cell. Where hops were searched, it then settled, step by step, into any lower minimum that it reaches with its electrons kept, either over less than 0.2 eV or, if that minimum is no hop away, by a way no higher than its lowest hop. Values are for the settled form unless they say otherwise. H was searched throughout one sphere, of radius 3.5 Å about an O, so its forms lie at different places. At +1 it's a hydroxyl. At −1 it was searched as H⁻ on metal, and separately as a hydroxyl beside two electrons that metals trap within 4.2 Å of the H, and a level takes the lower of those in each method unless it says otherwise. That second search mostly began by drawing two metals together as the O between them made way. It had no learned potential, hops or settling, so how fast its form arises is unknown, and charge 0 wasn't started from it. A hop moves an O or H by over 1.5 Å to another site, or changes what an H is bonded to. It keeps any trapped electrons at every minimum and saddle on its way, and in r²SCAN has a barrier back of at least 0.15 eV. Its barrier is r²SCAN's highest saddle over the start, with no zero-point energy or correction for images. Where it has several, those within 0.1 eV of that one were tested too, and some lower ones, as where its prefactor is large. Its rate adds the waiting time over any of them that lengthens the wait by a quarter or more in some method. An untested one may still be the slowest. A rate is along that one way, and counts no time in any minimum but the start. A hop's end may fall further. A single hop may be undone, so these aren't the activation energies of diffusion. Climbing-image nudged elastic bands (NEBs) ran towards the likeliest neighbouring minima. A saddle was sought at each hump, and any that converged was relaxed down both sides, until saddles, or NEBs with no hump, joined the two ends, or a few rounds had run. The lowest hops found are given, with each sort of end in turn. Rates are from harmonic transition-state theory with quantum modes and no thermal expansion, times Skodje and Truhlar's tunnelling factor for a parabolic barrier. A prefactor is one saddle's rate divided by exp(−barrier/kT), so it includes the zero-point energy, which the barrier leaves out. Every method's rate has r²SCAN's prefactor, in which any other mode within 15 cm⁻¹ of zero counts as 15. The modes are the whole cell's, at the lower cutoff. Structures and charges are r²SCAN's. In, Ga and Zn count as bonded to O within 2.65, 2.35 and 2.5 Å, and to H within 2.45, 2.2 and 2.25. A bond to O is broken or made if it passes that by 0.15 Å on both sides. Coordinates are in Å from the O, the vacant site, the H or the middle of two H.", "film's_making": "The film is modelled by 8 cubic, periodic and stoichiometric cells of 168 atoms, with no surface and no hydrogen of their own. A learned potential cooled each from a melt, at 10 K/ps from 1,900 to 700 K, at no pressure. r²SCAN relaxed the cells to zero pressure, though a cube keeps a shear stress of about 1 GPa, and aged them: it put a vacancy (neutral, and +2) or a proton at each O, or a hydride beside each metal atom, relaxed, undid that and relaxed again, and kept any form that was over 0.04 eV lower with no O–O or metal–metal bond. A wider search can still find lower ones. A sputtered or ALD film isn't made so, and its structure may differ.", "known_errors": "At 34 sites r²SCAN's search was repeated with twice the effort and another seed. Of their 50 lowest barriers, 37 stayed within 0.05 eV. The rest moved by a median of 24%, and three several-fold, mostly as the defect began in another form. At the full cutoff and with opposite finite differences, 12 hops' r²SCAN prefactors moved by 0.08 of a decade (root mean square; 20%), but the harmonic approximation itself wasn't tested. Converged again in cells eight times as large, in r²SCAN at the lower cutoff, 61 barriers moved by 0.10 eV (root mean square; 12% of their mean), and most where the defect rearranges the film widely. Nine more had saddles whose filled level lay over r²SCAN's conduction edge or within 0.3 eV of it, and at least four of those ionised. Even with their electrons kept at the defect, the nine fell by 25% on average (17% in HSE06 at those structures), and two by over 75%. At the same structures, 31 r²SCAN barriers differed in VASP by 0.05 eV (root mean square; 6%). Against the RPA at the same structures, 36 barriers of defects with H were on average 12% lower in r²SCAN, and 7 to 8% in HSE06 and DD-PBE0, while HISS's scattered by 12%. For 24 of bare vacancies, the root mean square difference was 5% in HSE06 and DD-PBE0, 10% in r²SCAN and 14% in HISS. ", "lab_check": "We found no measurement of single hops in a film, or of H⁻'s, so only H⁺'s long-range diffusion was tested. For H⁺ in crystalline In₂O₃, HSE06's diffusivity at 450 °C was 6 times the measured one, within our bar of 30 times, but its activation energy was 44% (0.21 eV) too high, which misses our bar of 25%. In amorphous InGaZnO₄, HSE06's diffusivity (a geometric mean of eight cells) was off from four measured ones by a factor of 12 (from the logarithms' root mean square), within the bar of 30, being about 12 times too low at 100 °C and 19 times too high at 400. Its activation energy was 54% (0.44 eV) over the slope through those four, which misses the bar of 25%, and the other methods' were 46 to 68% over. The search was widened after the first comparison, in which HSE06 had a factor of 14 and 61%. The four are from one study, by way of a later paper's figure, of films rich in H whose ratio we took to be 1:1:1, and don't lie on one line: deuterium's slope up to 200 °C is 0.89 eV, and H's from 300 °C is 1.29. In crystalline ZnO, where we set no bar as measured slopes disagree, HSE06's diffusivity at 300 °C was about 85 times two measured ones, which traps may lower. Models of films' anneals and transistors' drift that were built on like calculations have missed their tests against measurements.", "cell": {"atoms": "In24 Ga24 Zn24 O96", "side_Å": 12.92, "film's_density_g/cm³": 5.84}, "site": "cell 3, site 110, an O that was chosen at random, apart from its cell's others", "charges": [{"charge": "+1", "start": {"hydrogen_is": "a hydroxyl", "hydrogen": [{"nearest_O_Å": 1.013, "next_O_Å": 1.51, "between_those_O_Å": 2.53, "nearest_O's_metals": "Ga at 1.89 Å (5 O), In at 2.08 Å (5 O)", "Bader_charge_e": 0.64}]}, "search": "16 relaxations at neighbouring places, 39 NEBs and 39 saddles", "hops": [{"hop": "the proton moves to another O", "saddles_on_the_way": 3, "H_moves_Å": [2.45], "film's_change": {"furthest_move": "Zn by 1.07 Å", "move_over_0.5_Å": "1 Zn, 4 O and 2 In", "bonds_broken": "1 Ga–O and 4 Zn–O", "bonds_made": "2 In–O, 1 Ga–O and 4 Zn–O"}, "saddle": {"its_unstable_mode_moves_most": "H", "hydrogen": [{"nearest_O_Å": 1.164, "next_O_Å": 1.34, "between_those_O_Å": 2.5, "nearest_O's_metals": "Zn at 2.06 Å (4 O), In at 2.11 Å (5 O), In at 2.28 Å (5 O)", "Bader_charge_e": 0.63}], "atoms_within_3.5_Å_of_the_moving_H_xyz": "H 0.00 0.00 0.00; O -0.91 0.71 0.13; O 1.06 -0.78 -0.27; In -2.32 -0.21 -1.14; Zn -0.33 2.49 -0.71; O -1.32 -2.01 -1.23; Ga 1.83 -1.84 1.05; O 0.80 1.33 2.37; O 0.16 -2.23 1.98; In -1.48 -2.65 0.77; In -2.33 0.82 1.92; O -2.99 -1.07 0.85; In 2.32 -1.54 -1.80; Ga 2.54 0.97 2.11; O 1.14 2.62 -2.00", "imaginary_wavenumber_cm⁻¹": 774}, "end": {"hydrogen_is": "a hydroxyl", "hydrogen": [{"nearest_O_Å": 0.977, "next_O_Å": 2.29, "between_those_O_Å": 2.95, "nearest_O's_metals": "In at 2.17 Å (5 O), Zn at 2.17 Å (4 O), In at 2.27 Å (5 O)", "Bader_charge_e": 0.6}]}, "end_over_the_start_eV": {"r²SCAN": 0.92, "HSE06": 1.11, "DD-PBE0": 1.13, "HISS": 1.26, "HSE06, relaxed": 1.1}, "barrier_eV": {"r²SCAN": 1.1, "HSE06": 1.15, "DD-PBE0": 1.18, "HISS": 1.23, "HSE06, relaxed": 1.16}, "barrier's_range_across_methods": {"eV": 0.13, "percent_of_their_mean": 11}, "zero-point_change_eV": -0.14, "other_saddles_that_slow_it": [{"over_r²SCAN's_highest_eV": {"r²SCAN": -0.01, "HSE06": 0.04, "DD-PBE0": 0.04, "HISS": 0.07}, "imaginary_wavenumber_cm⁻¹": 83, "zero-point_change_eV": -0.04, "prefactor_THz": {"100 °C": 350.0, "250 °C": 340.0, "400 °C": 350.0}}], "rates": {"100 °C": {"prefactor_THz": 3600.0, "log10_of_the_rate_per_second": {"r²SCAN": -0.2, "HSE06": -1.6, "DD-PBE0": -1.9, "HISS": -3.0, "HSE06, relaxed": -1.7}, "range_in_decades": 2.8, "H's_rate_over_D's": 1.2}, "250 °C": {"prefactor_THz": 1400.0, "log10_of_the_rate_per_second": {"r²SCAN": 4.0, "HSE06": 3.0, "DD-PBE0": 2.8, "HISS": 2.0, "HSE06, relaxed": 2.9}, "range_in_decades": 2.0, "H's_rate_over_D's": 1.2}, "400 °C": {"prefactor_THz": 910.0, "log10_of_the_rate_per_second": {"r²SCAN": 6.2, "HSE06": 5.5, "DD-PBE0": 5.4, "HISS": 4.8, "HSE06, relaxed": 5.5}, "range_in_decades": 1.5, "H's_rate_over_D's": 1.3}}, "notes": ["In HISS there is little or no barrier back, so the end wouldn't last.", "Its rates, and H's over D's (in r²SCAN), count the other saddle given too, while the barrier and the prefactor beside them are those of r²SCAN's highest alone. A height over it is from single points at both saddles, as the search left them, with spin tested only at a narrow gap. Relaxed HSE06 takes HSE06's."]}, {"hop": "the proton moves to another O", "saddles_on_the_way": 2, "H_moves_Å": [3.44], "film's_change": {"furthest_move": "Zn by 1.06 Å", "move_over_0.5_Å": "1 Zn, 1 In and 2 O", "bonds_broken": "2 In–O, 1 Ga–O and 2 Zn–O", "bonds_made": "2 In–O and 4 Zn–O"}, "saddle": {"its_unstable_mode_moves_most": "H", "hydrogen": [{"nearest_O_Å": 1.136, "next_O_Å": 1.35, "between_those_O_Å": 2.38, "nearest_O's_metals": "Ga at 1.84 Å (4 O), In at 2.12 Å (6 O)", "Bader_charge_e": 0.59}], "atoms_within_3.5_Å_of_the_moving_H_xyz": "H 0.00 0.00 0.00; O -1.13 0.07 -0.02; O 1.10 -0.70 -0.35; In -0.62 -1.06 -1.75; Ga -1.25 -1.03 1.45; O 0.84 2.30 1.05; Ga 1.65 -1.99 0.81; O -0.24 -2.53 1.22; O -0.55 0.04 2.80; Ga -0.43 1.90 2.26; O 0.84 0.65 -2.81; In 2.92 1.74 0.79", "imaginary_wavenumber_cm⁻¹": 794}, "end": {"hydrogen_is": "a hydroxyl", "hydrogen": [{"nearest_O_Å": 0.987, "next_O_Å": 1.71, "between_those_O_Å": 2.66, "nearest_O's_metals": "Ga at 1.88 Å (4 O), In at 2.25 Å (6 O)", "Bader_charge_e": 0.62}]}, "end_over_the_start_eV": {"r²SCAN": 0.28, "HSE06": 0.29, "DD-PBE0": 0.29, "HISS": 0.28, "HSE06, relaxed": 0.27}, "barrier_eV": {"r²SCAN": 1.23, "HSE06": 1.33, "DD-PBE0": 1.35, "HISS": 1.47, "HSE06, relaxed": 1.32}, "barrier's_range_across_methods": {"eV": 0.23, "percent_of_their_mean": 17}, "zero-point_change_eV": -0.14, "rates": {"100 °C": {"prefactor_THz": 16000.0, "log10_of_the_rate_per_second": {"r²SCAN": -0.5, "HSE06": -1.7, "DD-PBE0": -2.0, "HISS": -3.6, "HSE06, relaxed": -1.6}, "range_in_decades": 3.2, "H's_rate_over_D's": 3.0}, "250 °C": {"prefactor_THz": 6100.0, "log10_of_the_rate_per_second": {"r²SCAN": 3.9, "HSE06": 3.0, "DD-PBE0": 2.8, "HISS": 1.7, "HSE06, relaxed": 3.1}, "range_in_decades": 2.3, "H's_rate_over_D's": 2.2}, "400 °C": {"prefactor_THz": 3900.0, "log10_of_the_rate_per_second": {"r²SCAN": 6.4, "HSE06": 5.7, "DD-PBE0": 5.5, "HISS": 4.6, "HSE06, relaxed": 5.7}, "range_in_decades": 1.8, "H's_rate_over_D's": 1.9}}, "notes": ["Its prefactor is unusually large, as the modes are much softer at the saddle. The harmonic rate may be too high, or another of its saddles may limit it."]}, {"hop": "the proton moves to another O", "saddles_on_the_way": 4, "H_moves_Å": [2.73], "film's_change": {"furthest_move": "Zn by 1.12 Å", "move_over_0.5_Å": "3 Zn, 7 O and 1 In", "bonds_broken": "1 Ga–O and 5 Zn–O", "bonds_made": "1 In–O, 2 Ga–O and 4 Zn–O"}, "saddle": {"its_unstable_mode_moves_most": "H", "hydrogen": [{"nearest_O_Å": 1.178, "next_O_Å": 1.25, "between_those_O_Å": 2.42, "nearest_O's_metals": "Zn at 1.90 Å (4 O), Zn at 2.03 Å (4 O), In at 2.16 Å (5 O)", "Bader_charge_e": 0.61}], "atoms_within_3.5_Å_of_the_moving_H_xyz": "H 0.00 0.00 0.00; O 0.41 1.09 -0.16; O -0.22 -1.19 0.31; Zn 0.65 -1.74 -1.31; In 1.68 0.55 1.50; Ga -1.98 -1.21 0.81; O 2.49 -0.71 -0.03; Zn -0.89 2.37 -0.69; O -2.37 0.28 1.77; O 0.17 0.54 2.94; O -2.85 -0.49 -0.90; Zn 1.83 2.16 -1.15; O -0.60 -1.38 -2.73; O -1.91 1.74 -2.32", "imaginary_wavenumber_cm⁻¹": 626}, "end": {"hydrogen_is": "a hydroxyl", "hydrogen": [{"nearest_O_Å": 0.973, "next_O_Å": 2.03, "between_those_O_Å": 2.87, "nearest_O's_metals": "Zn at 1.96 Å (4 O), Zn at 2.13 Å (4 O), In at 2.21 Å (5 O)", "Bader_charge_e": 0.59}]}, "end_over_the_start_eV": {"r²SCAN": 1.04, "HSE06": 1.19, "DD-PBE0": 1.2, "HISS": 1.28, "HSE06, relaxed": 1.19}, "barrier_eV": {"r²SCAN": 1.32, "HSE06": 1.44, "DD-PBE0": 1.45, "HISS": 1.49, "HSE06, relaxed": 1.44}, "barrier's_range_across_methods": {"eV": 0.18, "percent_of_their_mean": 12}, "zero-point_change_eV": -0.11, "other_saddles_that_slow_it": [{"over_r²SCAN's_highest_eV": {"r²SCAN": -0.06, "HSE06": -0.04, "DD-PBE0": -0.04, "HISS": 0.01}, "imaginary_wavenumber_cm⁻¹": 111, "zero-point_change_eV": -0.02, "prefactor_THz": {"100 °C": 8.5, "250 °C": 9.1, "400 °C": 9.7}}, {"over_r²SCAN's_highest_eV": {"r²SCAN": -0.1, "HSE06": -0.11, "DD-PBE0": -0.1, "HISS": -0.02}, "imaginary_wavenumber_cm⁻¹": 787, "zero-point_change_eV": -0.13, "prefactor_THz": {"100 °C": 430.0, "250 °C": 180.0, "400 °C": 110.0}}], "rates": {"100 °C": {"prefactor_THz": 770.0, "log10_of_the_rate_per_second": {"r²SCAN": -4.1, "HSE06": -6.1, "DD-PBE0": -6.2, "HISS": -7.4, "HSE06, relaxed": -6.0}, "range_in_decades": 3.3, "H's_rate_over_D's": 1.1}, "250 °C": {"prefactor_THz": 330.0, "log10_of_the_rate_per_second": {"r²SCAN": 0.8, "HSE06": -0.6, "DD-PBE0": -0.7, "HISS": -1.6, "HSE06, relaxed": -0.6}, "range_in_decades": 2.3, "H's_rate_over_D's": 1.1}, "400 °C": {"prefactor_THz": 210.0, "log10_of_the_rate_per_second": {"r²SCAN": 3.5, "HSE06": 2.4, "DD-PBE0": 2.3, "HISS": 1.7, "HSE06, relaxed": 2.4}, "range_in_decades": 1.8, "H's_rate_over_D's": 1.1}}, "notes": ["Its rates, and H's over D's (in r²SCAN), count the other saddles given too, while the barrier and the prefactor beside them are those of r²SCAN's highest alone. A height over it is from single points at both saddles, as the search left them, with spin tested only at a narrow gap. Relaxed HSE06 takes HSE06's."]}]}, {"charge": "−1", "start": {"hydrogen_is": "H on metal", "hydrogen": [{"nearest_O_Å": 2.724, "its_metals": "Ga at 1.55 Å (3 O)", "Bader_charge_e": -0.38}]}, "search": "22 relaxations at neighbouring places, 16 NEBs and 17 saddles", "ionising": "It can give electrons to the conduction band, as it becomes a hydroxyl. In r²SCAN the lowest such way found has its top 1.08 eV over the start. That is only an upper bound, and has no rate, since the band lies well over its true edge at this k-point.", "hops": [{"hop": "H moves among the metals", "saddles_on_the_way": 3, "H_moves_Å": [2.54], "film's_change": {"furthest_move": "O by 1.67 Å", "move_over_0.5_Å": "3 O, 1 Ga and 1 Zn", "bonds_broken": "1 In–O, 1 Ga–O and 1 Zn–O", "bonds_made": "1 In–O, 1 Ga–O and 1 Zn–O"}, "saddle": {"its_unstable_mode_moves_most": "H", "hydrogen": [{"nearest_O_Å": 2.495, "its_metals": "Ga at 1.61 Å (3 O)", "Bader_charge_e": -0.42}], "atoms_within_3.5_Å_of_the_moving_H_xyz": "H 0.00 0.00 0.00; Ga 1.47 0.39 0.52; O 1.57 -1.50 1.22; O 1.13 2.12 1.09; O -2.30 0.57 -1.31; In -0.47 -1.44 2.25; O 0.04 -2.50 -1.54; Ga 1.20 -2.74 -0.15; Zn -1.16 1.98 -2.09; O 3.08 0.59 -0.34; In -3.15 0.23 0.56; O -0.59 -3.14 0.95; O -2.50 -0.93 2.15", "imaginary_wavenumber_cm⁻¹": 145}, "end": {"hydrogen_is": "H on metal", "hydrogen": [{"nearest_O_Å": 2.415, "its_metals": "Ga at 1.87 Å (4 O), In at 1.91 Å (5 O)", "Bader_charge_e": -0.46}]}, "end_over_the_start_eV": {"r²SCAN": 0.44, "HSE06": 0.44, "DD-PBE0": 0.45, "HISS": 0.5}, "barrier_eV": {"r²SCAN": 0.67, "HSE06": 0.73, "DD-PBE0": 0.75, "HISS": 0.85, "HSE06, relaxed": 0.72}, "barrier's_range_across_methods": {"eV": 0.18, "percent_of_their_mean": 24}, "zero-point_change_eV": -0.06, "rates": {"100 °C": {"prefactor_THz": 110.0, "log10_of_the_rate_per_second": {"r²SCAN": 5.0, "HSE06": 4.1, "DD-PBE0": 3.9, "HISS": 2.6, "HSE06, relaxed": 4.3}, "range_in_decades": 2.4, "H's_rate_over_D's": 1.2}, "250 °C": {"prefactor_THz": 82.0, "log10_of_the_rate_per_second": {"r²SCAN": 7.5, "HSE06": 6.9, "DD-PBE0": 6.7, "HISS": 5.7, "HSE06, relaxed": 6.9}, "range_in_decades": 1.7, "H's_rate_over_D's": 1.2}, "400 °C": {"prefactor_THz": 72.0, "log10_of_the_rate_per_second": {"r²SCAN": 8.9, "HSE06": 8.4, "DD-PBE0": 8.3, "HISS": 7.5, "HSE06, relaxed": 8.4}, "range_in_decades": 1.4, "H's_rate_over_D's": 1.1}}, "notes": ["At the end, relaxing in HSE06 led to another structure, with a move of 0.9 Å, so that has no value."]}, {"hop": "from H on metal to a hydroxyl", "saddles_on_the_way": 1, "H_moves_Å": [2.07], "film's_change": {"furthest_move": "O by 1.14 Å", "move_over_0.5_Å": "3 O", "bonds_broken": "1 In–O and 1 Ga–O", "bonds_made": "1 Ga–O"}, "saddle": {"its_unstable_mode_moves_most": "H", "hydrogen": [{"nearest_O_Å": 1.355, "next_O_Å": 2.43, "between_those_O_Å": 2.98, "nearest_O's_metals": "Zn at 2.04 Å (4 O), In at 2.12 Å (5 O), In at 2.22 Å (5 O)", "its_metals": "Ga at 1.86 Å (3 O)", "Bader_charge_e": 0.11}], "atoms_within_3.5_Å_of_the_moving_H_xyz": "H 0.00 0.00 0.00; O -1.30 0.36 -0.11; Ga 1.65 0.16 0.86; O 0.52 0.88 2.20; Zn -0.72 2.11 -1.00; In -2.62 -0.69 -1.38; In -2.65 0.37 1.65; O 1.98 -1.37 2.15; O 0.76 2.17 -2.28; Ga 1.53 -2.77 0.96; O -0.22 -2.79 1.86; In 0.04 -1.02 3.23; O -1.65 -2.49 -1.67", "imaginary_wavenumber_cm⁻¹": 1371}, "end": {"hydrogen_is": "a hydroxyl", "hydrogen": [{"nearest_O_Å": 0.986, "next_O_Å": 2.3, "between_those_O_Å": 2.94, "nearest_O's_metals": "Zn at 2.14 Å (4 O), In at 2.17 Å (5 O), In at 2.25 Å (5 O)", "Bader_charge_e": 0.55}], "trapped_electrons": {"of_the_highest_filled_level": "Ga with 3 O has 26% (and gains 0.79 e)"}}, "end_over_the_start_eV": {"r²SCAN": 0.96, "HSE06": 1.09, "DD-PBE0": 1.19, "HISS": 1.58, "HSE06, relaxed": 1.05}, "barrier_eV": {"r²SCAN": 1.47, "HSE06": 1.58, "DD-PBE0": 1.65, "HISS": 1.95, "HSE06, relaxed": 1.59}, "barrier's_range_across_methods": {"eV": 0.47, "percent_of_their_mean": 29}, "zero-point_change_eV": -0.13, "rates": {"100 °C": {"prefactor_THz": 38000.0, "log10_of_the_rate_per_second": {"r²SCAN": -3.3, "HSE06": -4.8, "DD-PBE0": -5.8, "HISS": -9.7, "HSE06, relaxed": -4.8}, "range_in_decades": 6.4, "H's_rate_over_D's": 5.2}, "250 °C": {"prefactor_THz": 7700.0, "log10_of_the_rate_per_second": {"r²SCAN": 1.7, "HSE06": 0.6, "DD-PBE0": -0.1, "HISS": -2.9, "HSE06, relaxed": 0.6}, "range_in_decades": 4.6, "H's_rate_over_D's": 2.6}, "400 °C": {"prefactor_THz": 4100.0, "log10_of_the_rate_per_second": {"r²SCAN": 4.6, "HSE06": 3.7, "DD-PBE0": 3.2, "HISS": 1.0, "HSE06, relaxed": 3.7}, "range_in_decades": 3.5, "H's_rate_over_D's": 2.0}}, "notes": ["At the end, in r²SCAN and HSE06, the highest filled level lies over the conduction edge or within 0.3 eV of it, so in a larger cell the band may take its electrons.", "Its prefactor is unusually large, as the modes are much softer at the saddle. The harmonic rate may be too high."]}]}], "note_on_the_runs": "A run of rough relaxations has up to four, with the time of all and the steps of the longest.", "run_times": ["rough r²SCAN relaxations of a search, in our DFT code, 10 runs (169 atoms): 68 to 445 s each on 8 vCPUs (AMD EPYC, Intel Xeon).", "rough r²SCAN bands, with their saddles and descents, in our DFT code, 55 runs (169 atoms): 115 to 2,153 s each on 8 vCPUs (AMD EPYC).", "r²SCAN saddle search and single point, in our DFT code, 6 runs (169 atoms): 260 to 352 s each on 8 vCPUs (AMD EPYC).", "single points in HSE06, DD-PBE0, HISS, with the search for lower states, in our DFT code, 9 runs (169 atoms): 38 to 57 s each on one H200.", "HSE06 saddle search and single point, in our DFT code, 5 runs (169 atoms): 25 to 32 s each on one H200.", "r²SCAN relaxation and single point, in our DFT code, 5 runs (169 atoms): 209 to 396 s each on 8 vCPUs (AMD EPYC).", "HSE06 relaxation and single point, in our DFT code, 5 runs (169 atoms): 20 to 29 s each on one H200.", "the whole cell's rough r²SCAN force constants, by finite differences, in our DFT code, 7 runs (169 atoms): 172 to 185 s each on one H200.", "single points in HSE06, DD-PBE0, HISS, with the search for lower states, in our DFT code (169 atoms): 42 s on one H100.", "the whole cell's rough r²SCAN force constants, by finite differences, in our DFT code, 3 runs (169 atoms): 194 to 207 s each on one H100.", "single points in r²SCAN, HSE06, DD-PBE0, HISS, with the search for lower states, in our DFT code, 5 runs (169 atoms): 42 to 44 s each on one H100."]}